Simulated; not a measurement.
{"formula": "C30H38N6O4", "space_group": "P-1", "property": "band gap", "method": {"name": "HSE06, without phonons or spin–orbit coupling, but for the values that name the coupling", "program": "dft", "known_error": ""}, "notes": ["HSE06's band edges were sought on its k-mesh, at points where the ground state's bands lie at or near their edges, and where its own levels pointed to a narrower gap. So a place that symmetry doesn't fix is usually taken from those bands, and is only rough.", "Coordinates of k are in the reciprocal axes of the conventional cell."], "values": {"band_gap_eV": 3.8, "gap_type": "indirect", "valence_top_at": "zone-boundary point k = (0, 0.5, 0)", "conduction_bottom_at": "zone-boundary point k = (0.5, 0, 0)", "least_direct_gap_eV": 3.89, "least_direct_gap_at": "near k = (−0.04, 0.24, 0.14)", "band_gap_with_spin_orbit_eV": 3.81}, "structure": {"cell": {"a": 5.171, "b": 7.615, "c": 18.073, "alpha": 84.64, "beta": 80.13, "gamma": 71.51}, "sites": [["C", "2i", 0.0369, 0.2159, 0.0579], ["C", "2i", 0.0456, 1.0168, 0.346], ["C", "2i", 0.0671, 0.0663, 0.4824], ["C", "2i", 0.1782, 0.1746, 0.1276], ["C", "2i", 0.2312, 0.6247, 0.9332], ["C", "2i", 0.2485, 0.8321, 0.3241], ["C", "2i", 0.2537, 0.2279, 0.3939], ["C", "2i", 0.2784, 0.2721, 0.4636], ["C", "2i", 0.3401, 0.4205, 0.6669], ["C", "2i", 0.3654, 0.5923, 0.2438], ["C", "2i", 0.3663, 0.5801, 0.004], ["C", "2i", 0.3819, 0.0095, 0.8212], ["C", "2i", 0.3985, 0.501, 0.7253], ["C", "2i", 0.4448, 1.0152, 0.1173], ["C", "2i", 0.4812, 0.7484, 0.3581], ["H", "2i", -0.0421, 0.8873, 0.7029], ["H", "2i", 0.0037, 0.9093, 0.9558], ["H", "2i", 0.0383, 0.1419, 0.1756], ["H", "2i", 0.0498, 0.1727, 0.7858], ["H", "2i", 0.1774, 0.2477, 0.0096], ["H", "2i", 0.1601, -0.0029, 0.6381], ["H", "2i", 0.1924, 0.5008, 0.9171], ["H", "2i", 0.1569, 0.4869, 0.6409], ["H", "2i", 0.2202, 0.2986, 0.1417], ["H", "2i", 0.2206, 0.5494, 0.0511], ["H", "2i", 0.268, 0.6331, 0.7468], ["H", "2i", 0.3222, 0.2715, 0.3376], ["H", "2i", 0.3098, 0.5358, 0.1979], ["H", "2i", 0.374, 0.6592, 0.8862], ["H", "2i", 0.4049, 0.8839, 0.113], ["H", "2i", 0.3715, 0.3712, 0.477], ["H", "2i", 0.4069, 0.704, 0.0192], ["H", "2i", 0.4254, -0.0344, 0.9357], ["H", "2i", 0.4736, 0.1849, 0.5974], ["O", "2i", 0.1648, 0.1595, 0.8283], ["O", "2i", 0.433, 0.9009, 0.7712], ["N", "2i", 0.1157, 0.0985, 0.406], ["N", "2i", 0.1623, 0.1719, 0.5182], ["N", "2i", 0.1926, 0.7552, 0.2675]], "relaxed_in": "r²SCAN+rVV10", "starting_structure": "a measured one from the Crystallography Open Database"}, "ground_state": {"method": "r²SCAN+rVV10", "program": "dft", "energy_above_hull_meV_per_atom": 148, "band_gap_eV": 3.01, "magnetic_order": "none"}, "notes_on_the_results": {"notes": ["The gap with spin–orbit coupling is HSE06's, plus the 0.01 eV that the coupling adds to the gap in r²SCAN on this structure.", "The remaining notes are on the crystal's structure and ground state.", "Its volume ends 8% smaller than in the measured structure from which it began. The calculation leaves out thermal and zero-point expansion."]}, "run_times": {"this_property": ["HSE06 single point with band energies (78 atoms, 12 k-points, bands at 9 k-points): 52 s on 32 vCPUs (Intel Xeon).", "r²SCAN single point, 2 runs (78 atoms): 13 s (18 k-points) and 40 s (70 k-points) on 16 vCPUs (Intel Xeon).", "r²SCAN single point with band energies, 3 runs (78 atoms, 18 k-points): from 9 s (bands at 15 k-points) to 32 s (bands at 68 k-points) on 16 vCPUs, summing to 71 s.", "r²SCAN+SOC single point with band energies (78 atoms, 18 k-points, with a search for the band edges over many further k-points): 34 s on 16 vCPUs (Intel Xeon).", "Together these used 70 vCPU-minutes.", "Of these, the runs added for a study of the band edges with spin–orbit coupling (methods run: r²SCAN, r²SCAN+SOC) used 42 vCPU-minutes.", "A calculation may also rest on runs that weren't added for it."]}}